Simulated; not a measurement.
{"formula": "LaIrAsF", "space_group": "P4/nmm", "property": "Bader charges", "method": {"name": "r²SCAN, with Bader's analysis of the density", "program": "our DFT code", "known_error": "In our tests on over 100 crystals, our DFT code's and VASP's mean charges of an element differed by 0.01 e in the median, and by about 0.3 e at most, in perchlorates, where our DFT code's match a calculation with all the electrons."}, "notes": ["A Bader charge is not an oxidation state: in a salt it's usually smaller, and in an alloy it also counts how the atoms share the space.", "Our own script averages the atoms' charges, and gives any maximum of the density on a bond between two like atoms of a non-metal or metalloid to those atoms.", "Electrons between the atoms, as in an electride, count as an atom's unless the density has a maximum there.", "The values leave out spin–orbit coupling."], "caution": "The crystal's structure or ground state is in some doubt; see the notes after the results.", "values": {"mean_charges_e": {"La": 1.84, "Ir": -0.6, "As": -0.38, "F": -0.85}, "mean_basin_volumes_Å3": {"La": 19.8, "Ir": 18.8, "As": 19.7, "F": 13.1}}, "structure": {"origin_choice": 2, "cell": {"a": 4.062, "c": 8.641}, "sites": [["La", "2c", 0.25, 0.25, 0.3123], ["Ir", "2a", 0.75, 0.25, 0], ["As", "2c", 0.25, 0.25, 0.8334], ["F", "2b", 0.75, 0.25, 0.5]], "relaxed_in": "r²SCAN", "starting_structure": "a calculated one from the Alexandria database"}, "ground_state": {"method": "r²SCAN", "program": "our DFT code", "energy_above_hull_meV_per_atom": 50, "magnetic_order": "none"}, "notes_on_the_results": {"notes": ["The remaining notes are on the crystal's structure and ground state.", "The ground state's bands, in r²SCAN, touch or overlap only slightly, and that functional can close a real gap."]}, "run_times": {"this_property": ["Our DFT code, r²SCAN single point with Bader charges (8 atoms, 576 k-points): 23 s on 4 vCPUs (AMD EPYC)."]}}